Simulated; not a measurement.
{"material": "amorphous Si₇₀P₁₆Ge₁₄ oxide", "family": "silicate glasses and oxynitrides", "design": {"base": "Si", "second": "Ge", "second_percent": 14, "third": "P", "third_percent": 16, "fourth": null, "fourth_percent": 0, "nitrogen": 0}, "nominal_atomic_percent": {"Ge": 4.55, "O": 67.53, "P": 5.19, "Si": 22.73}, "method": "One cell of this glass, which learned potentials quenched from the melt and DFT then relaxed. One cell's values scatter about the glass's. Springs kept the hot anions from pairing. So fast a quench leaves more disorder than a real glass has, and the composition may really crystallise or unmix. VASP then calculated the cells in r²SCAN+rVV10 at one k-point, without spin. A cell counts as relaxed if no force is over 0.15 eV/Å. A learned potential proposes how the ions follow a strain or a field, and directions in which it slides are pinned. That can leave one cell's modulus a fifth too high. The moduli are Voigt's averages, an upper bound. Neighbours are counted within 1.32 times the cation's usual distance to its three nearest anions, and their means are over the cations. The mean bond length averages each kind of bond's median. The formation energy is from the elements' crystals and molecules, whose runs had their own cutoff and k-meshes, with no correction. The electrons' responses are plain r²SCAN's. The spectrum is of independent electrons on a finer mesh, with the empty bands raised by HSE06's shift. Tauc's line is fitted where α is 30,000 to 100,000 per cm, and no gap is given where it ends well below the cells' lowest transitions. The index is at 633 nm, from ε∞ in a finite field, with that spectrum's dispersion.", "check_against_measurements": {"summary": "Against measurements on dense films and bulk glasses of oxides and oxynitrides, this method's mean error, and its root-mean-square error in a change, were: density 1% low and 5% (45 cases); Young's modulus 18% low and 21% (29 cases); index 1% high and 3% (34 cases); dielectric constant κ 3% low and 37% (76 cases); Tauc gap 13% low and 23% (31 cases, and 1 with no value). Over amorphous materials of all sorts, they were 1% high and 2% for 50 bond lengths, and 1% high and 13% for 53 coordination numbers. No formation energy or thermal conductivity was compared.", "properties": {"density": {"bar": "met", "least_change_taken_as_resolved": "12%"}, "Young's modulus": {"bar": "missed, with an error in a change of 21% (23% among films), against a bar of 11% and 64% for predicting no change", "least_change_taken_as_resolved": "26%"}, "refractive index": {"bar": "missed, with an error in a change of 4.1% among films, against a bar of 3.5% and 19% for predicting no change", "least_change_taken_as_resolved": "7%"}, "dielectric constant κ": {"bar": "missed, with an error in a change of 37% (45% among films), against a bar of 15% and 90% for predicting no change", "least_change_taken_as_resolved": "57%"}, "Tauc gap": {"bar": "missed, with an error in a change of 23%, against a bar of 9% and 39% for predicting no change", "least_change_taken_as_resolved": "26%"}, "mean bond length": {"bar": "missed, with an error in a change of 2.7% among films, against a bar of 2% and 22% for predicting no change", "least_change_taken_as_resolved": "4%"}, "mean coordination number": {"bar": "missed, with an error in a change of 13% (15% among films), against a bar of 10% and 69% for predicting no change", "least_change_taken_as_resolved": "17%"}}}, "atoms_in_the_cell": {"Ge": 4, "O": 69, "P": 6, "Si": 23}, "density_g_per_cm3": 2.561, "youngs_modulus_gpa": 72.968, "mean_coordination": 4.061, "mean_bond_length_angstrom": 1.623, "formation_energy_ev_per_atom": -2.686, "static_dielectric_constant": 4.633, "refractive_index": 1.513, "tauc_gap_ev": 6.363, "bulk_modulus_gpa": 40.617, "shear_modulus_gpa": 30.389, "electronic_dielectric_constant": 2.262, "hse06_gap_between_levels_at_gamma_ev": 5.886, "failures": [], "structure_from_the_learned_potential": {"cubic_cell_side_angstrom": 11.336, "positions_angstrom": {"Ge": [[0.679, 5.939, 4.835], [8.177, 5.098, 9.977], [3.2, 7.671, 0.17], [8.403, 1.864, 4.716]], "O": [[4.126, 1.931, 1.894], [2.224, 5.845, 5.813], [9.723, 2.717, 5.492], [7.004, 5.648, 11.194], [0.908, 2.416, 1.74], [9.329, 10.371, 2.186], [8.635, 10.868, 10.696], [5.181, 8.918, 8.07], [2.179, 1.317, 3.881], [10.957, 3.106, 7.811], [0.093, 9.587, 6.614], [4.523, 4.59, 9.514], [1.987, 8.856, 11.087], [4.505, 10.743, 1.995], [8.471, 8.065, 0.998], [2.086, 5.414, 9.533], [1.927, 7.88, 7.503], [9.779, 1.452, 0.744], [6.813, 2.096, 5.456], [8.972, 0.199, 4.663], [6.236, 11.183, 10.246], [1.158, 2.935, 5.591], [9.126, 6.592, 10.069], [1.651, 6.29, 3.416], [0.47, 4.787, 1.136], [7.089, 4.533, 8.73], [10.898, 7.985, 0.155], [5.344, 3.382, 7.234], [0.177, 7.563, 5.257], [4.056, 10.33, 6.285], [9.205, 8.414, 6.05], [5.197, 8.872, 3.351], [2.117, 10.39, 8.165], [11.017, 4.985, 5.934], [2.088, 0.215, 1.528], [4.325, 0.512, 8.417], [2.758, 8.951, 2.692], [3.109, 4.2, 2.675], [4.08, 7.878, 5.969], [10.198, 1.281, 9.524], [7.735, 3.508, 0.795], [9.401, 3.855, 9.875], [3.926, 0.667, 10.982], [4.012, 2.569, 5.202], [8.088, 2.079, 3.018], [6.564, 6.896, 4.583], [9.624, 5.846, 1.203], [6.979, 10.062, 1.031], [5.142, 4.13, 0.935], [11.21, 10.636, 11.115], [6.176, 9.217, 5.712], [10.696, 5.402, 3.415], [2.72, 3.459, 0.222], [5.698, 2.34, 9.641], [5.775, 4.422, 4.806], [6.776, 5.321, 2.539], [9.839, 3.525, 2.052], [2.478, 1.011, 6.559], [4.404, 6.252, 3.36], [0.179, 8.963, 9.154], [4.005, 6.976, 10.106], [7.699, 8.944, 3.427], [10.658, 9.57, 4.285], [2.851, 6.311, 1.16], [4.54, 8.526, 0.951], [0.466, 3.048, 10.416], [7.308, 1.176, 0.782], [3.861, 6.116, 7.802], [11.18, 0.505, 3.133]], "P": [[10.557, 8.715, 5.602], [10.516, 4.878, 2.024], [7.281, 11.216, 0.04], [3.486, 5.741, 9.273], [4.137, 9.247, 2.304], [4.918, 9.051, 6.643]], "Si": [[1.23, 1.097, 2.596], [10.583, 2.87, 9.36], [2.982, 5.83, 2.708], [5.843, 5.678, 3.821], [5.68, 3.72, 8.761], [5.011, 0.883, 9.809], [2.475, 2.017, 5.301], [3.796, 3.435, 1.432], [3.636, 0.55, 1.233], [1.132, 3.412, 0.487], [1.079, 9.192, 7.847], [5.496, 3.08, 5.651], [8.638, 2.366, 1.519], [2.948, 6.923, 6.717], [10.045, 0.403, 10.874], [9.999, 10.866, 3.598], [6.65, 4.651, 1.081], [3.249, 11.229, 7.391], [0.422, 9.128, 10.738], [11.039, 3.398, 6.206], [9.533, 7.147, 0.211], [8.144, 9.31, 1.934], [6.447, 8.461, 4.302]]}}, "structure_relaxed_by_dft": {"cubic_cell_side_angstrom": 11.302, "positions_angstrom": {"Ge": [[0.667, 5.913, 4.809], [8.17, 5.062, 9.972], [3.225, 7.661, 0.171], [8.355, 1.866, 4.674]], "O": [[4.11, 1.937, 1.893], [2.218, 5.815, 5.781], [9.672, 2.733, 5.44], [6.987, 5.673, 11.161], [0.92, 2.417, 1.715], [9.315, 10.353, 2.159], [8.604, 10.814, 10.652], [5.145, 8.887, 8.042], [2.181, 1.295, 3.862], [10.928, 3.058, 7.759], [11.301, 9.512, 6.628], [4.496, 4.577, 9.492], [2.027, 8.863, 11.055], [4.496, 10.721, 2.024], [8.461, 8.065, 0.953], [2.085, 5.467, 9.547], [1.912, 7.863, 7.447], [9.748, 1.442, 0.711], [6.767, 2.078, 5.425], [8.921, 0.198, 4.64], [6.206, 11.134, 10.207], [1.135, 2.945, 5.523], [9.186, 6.514, 10.083], [1.65, 6.348, 3.406], [0.449, 4.77, 1.081], [7.069, 4.5, 8.73], [10.926, 7.942, 0.221], [5.316, 3.36, 7.223], [0.088, 7.514, 5.23], [4.003, 10.287, 6.267], [9.089, 8.412, 5.946], [5.221, 8.853, 3.352], [2.045, 10.367, 8.129], [10.981, 4.99, 5.956], [2.068, 0.193, 1.53], [4.285, 0.485, 8.399], [2.783, 8.908, 2.705], [3.068, 4.205, 2.682], [4.077, 7.847, 5.935], [10.184, 1.233, 9.462], [7.709, 3.52, 0.75], [9.374, 3.789, 9.849], [3.901, 0.64, 10.964], [3.987, 2.584, 5.176], [8.034, 2.063, 2.975], [6.564, 6.887, 4.607], [9.608, 5.874, 1.323], [6.951, 10.05, 1.036], [5.127, 4.158, 0.969], [11.187, 10.591, 11.09], [6.15, 9.22, 5.708], [10.756, 5.233, 3.438], [2.732, 3.465, 0.208], [5.659, 2.323, 9.631], [5.774, 4.42, 4.81], [6.798, 5.323, 2.549], [9.798, 3.497, 2.011], [2.454, 1.034, 6.543], [4.412, 6.236, 3.352], [0.177, 8.88, 9.159], [4.046, 6.973, 10.076], [7.707, 8.915, 3.41], [10.636, 9.562, 4.275], [2.873, 6.296, 1.152], [4.566, 8.511, 0.966], [0.492, 3.008, 10.345], [7.285, 1.184, 0.736], [3.841, 6.1, 7.782], [11.121, 0.552, 3.132]], "P": [[10.467, 8.681, 5.563], [10.501, 4.824, 2.022], [7.256, 11.174, 0.023], [3.491, 5.747, 9.26], [4.156, 9.22, 2.317], [4.885, 9.027, 6.617]], "Si": [[1.218, 1.1, 2.584], [10.559, 2.826, 9.307], [2.974, 5.843, 2.711], [5.852, 5.674, 3.824], [5.657, 3.701, 8.75], [4.974, 0.866, 9.785], [2.456, 2.026, 5.271], [3.781, 3.449, 1.443], [3.618, 0.546, 1.251], [1.141, 3.401, 0.448], [1.032, 9.142, 7.828], [5.468, 3.076, 5.639], [8.589, 2.348, 1.471], [2.939, 6.897, 6.683], [10.019, 0.38, 10.824], [9.962, 10.847, 3.58], [6.638, 4.674, 1.081], [3.196, 11.198, 7.371], [0.448, 9.087, 10.736], [10.992, 3.398, 6.167], [9.551, 7.113, 0.248], [8.131, 9.288, 1.913], [6.469, 8.451, 4.314]]}}, "run_times": ["melt and quench on the learned potential PET-MAD-S 1.6 (with VASP's single points, to correct its pressure), 6 runs (98 to 102 atoms): 4,239 to 5,712 s each on 4 vCPUs (AMD EPYC).", "r²SCAN+rVV10 relaxation in VASP, 6 runs (98 to 102 atoms): 316 to 818 s each on 16 vCPUs (AMD EPYC, Intel Xeon).", "r²SCAN response to a field in VASP, 4 runs (98 to 102 atoms): 970 to 2,002 s each on 16 vCPUs (AMD EPYC).", "r²SCAN response to a field in VASP (again, by damped steps, as the Born charges had missed their sum rule), 4 runs (98 to 102 atoms): 1,234 to 1,799 s each on 16 vCPUs (AMD EPYC).", "r²SCAN+rVV10 force constants in VASP, 4 runs (98 to 102 atoms): 503 to 1,126 s each on 16 vCPUs (AMD EPYC, Intel Xeon).", "r²SCAN+rVV10 elastic constants in VASP, 6 runs (98 to 102 atoms): 847 to 2,669 s each on 16 vCPUs (AMD EPYC, Intel Xeon).", "HSE06 levels in VASP, 4 runs (98 to 102 atoms): 104 to 223 s each on 16 vCPUs (AMD EPYC, Intel Xeon).", "r²SCAN optical spectrum in VASP, 4 runs (98 to 102 atoms): 386 to 437 s each on 16 vCPUs (AMD EPYC)."]}